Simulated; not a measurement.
{"material": "amorphous Sn₃₈In₃₂Si₃₀ oxide", "nominal_atomic_percent": {"In": 11.27, "O": 64.79, "Si": 10.56, "Sn": 13.38}, "how_its_cells_were_made": "The learned potential PET-MAD-S 1.6 cooled 6 melts of about 100 atoms (starting temperature 3400 to 4100 K) at 76 to 91 K/ps, with its pressure corrected to DFT's, to 45% of their starting temperature, and then to 300 K in a few ps. VASP, in r²SCAN+rVV10 without spin, then relaxed each glass's atoms and volume at 0 K. Springs kept the hot anions from pairing. So fast a quench leaves more disorder than a real glass has, and the composition may really crystallise or unmix.", "cell": "Number 5 of 6. One cell's values scatter about the glass's.", "atoms_in_the_cell": {"In": 10, "O": 63, "Si": 11, "Sn": 13}, "structure": {"method": "A learned potential's quench, last relaxed in r²SCAN+rVV10 by our DFT code.", "cubic_cell_side_angstrom": 10.776, "positions_angstrom": {"In": [[6.31, 6.98, 2.42], [3.89, 2.11, 8.95], [5.14, 1.35, 1.05], [10.17, 7.56, 4.2], [7.01, 4.47, 7.1], [3.41, 0.21, 5.73], [0.25, 7.55, 0.73], [9.57, 2.53, 7.09], [0.64, 1.82, 10.47], [6.44, 0.15, 7.3]], "O": [[3.59, 4.18, 9.77], [3.28, 9.06, 5.09], [0.08, 0.25, 9.41], [0.52, 5.84, 2.24], [1.76, 8.28, 7.08], [8.0, 6.9, 8.64], [1.82, 2.1, 8.57], [2.43, 7.58, 1.54], [4.26, 9.98, 0.08], [6.45, 5.41, 0.95], [2.44, 10.56, 2.25], [2.44, 6.76, 9.09], [8.01, 10.5, 5.45], [5.3, 3.09, 2.36], [7.71, 4.41, 9.5], [10.57, 6.93, 8.01], [0.84, 3.06, 6.26], [3.21, 4.75, 1.55], [3.25, 2.14, 0.39], [6.44, 6.23, 5.95], [9.83, 6.08, 10.65], [9.16, 3.93, 2.08], [10.64, 1.02, 1.61], [5.66, 0.53, 5.35], [3.18, 3.85, 7.2], [1.17, 3.67, 0.29], [5.91, 9.46, 8.62], [9.28, 9.58, 0.11], [7.59, 7.95, 4.03], [7.36, 2.34, 7.53], [7.59, 2.5, 3.69], [5.39, 8.84, 2.65], [8.68, 7.6, 6.26], [0.93, 4.62, 8.36], [1.58, 7.11, 4.6], [5.51, 7.66, 10.51], [5.57, 5.47, 8.4], [10.71, 8.72, 2.46], [6.13, 8.84, 5.84], [2.91, 4.6, 4.33], [0.43, 3.47, 3.42], [9.88, 0.91, 4.06], [9.11, 4.55, 7.19], [4.29, 6.69, 3.47], [7.64, 2.21, 0.93], [6.54, 5.26, 3.58], [4.3, 0.72, 7.53], [1.57, 0.8, 4.65], [8.11, 10.34, 2.46], [10.54, 9.46, 4.96], [9.57, 5.63, 4.11], [8.17, 0.47, 9.12], [9.29, 9.21, 8.21], [6.72, 10.0, 0.33], [5.73, 1.9, 9.89], [3.68, 2.07, 4.72], [9.72, 2.83, 9.32], [7.9, 7.81, 1.34], [5.63, 3.71, 5.63], [0.85, 8.54, 9.79], [3.62, 6.54, 6.3], [5.55, 0.56, 2.9], [10.08, 0.67, 6.72]], "Si": [[1.24, 7.68, 8.51], [10.3, 4.74, 2.97], [5.6, 9.27, 10.15], [8.01, 9.38, 1.1], [7.16, 7.63, 5.6], [2.57, 7.77, 5.75], [9.6, 10.73, 5.38], [1.66, 3.41, 7.63], [9.12, 7.68, 7.83], [2.78, 3.76, 0.39], [9.47, 10.29, 9.41]], "Sn": [[1.88, 2.84, 4.54], [9.86, 4.91, 9.12], [7.68, 2.34, 9.64], [6.71, 6.16, 9.94], [3.61, 5.53, 8.21], [5.59, 2.2, 4.19], [0.67, 10.52, 3.13], [6.55, 9.91, 4.04], [7.11, 3.96, 2.18], [8.9, 1.56, 2.43], [4.83, 5.38, 4.86], [2.46, 6.01, 2.88], [3.62, 9.11, 1.8]]}}, "density": {"method": "The volume that VASP's r²SCAN+rVV10 gave after the learned potential's quench.", "known_error": "It was 4% from the measured density (root mean square) in 45 oxide glasses and dense films.", "g_per_cm3": 5.32}, "thermal_conductivity": {"method": "Calculated by the harmonic theory of Allen and Feldman, in r²SCAN+rVV10 without spin, by our plane-wave PAW DFT code. That relaxed the cell's atoms again at its volume, to 0.003 eV/Å, and found its force constants by perturbation theory, at 500 eV and Γ. They were interpolated to 4×4×4 wavevectors, with the long-ranged forces of the Born charges. A mode's diffusivity sums its couplings to the others by the heat flux, and we gave that sum's delta function a Gaussian's standard deviation of 1.2 meV, which is four spacings of the lower half of the modes. The modes have Bose–Einstein statistics, and the structure is frozen at every temperature. Anharmonicity, the long free paths of sound waves, any electrons' heat and a film's interfaces are left out.", "known_error": "It usually reads low, and it failed its check on films. For about 55 bulk oxide glasses at room temperature, it gave a median 0.8 of the measured value, and 0.65 to 1.1 for eight in ten. About a quarter of those were measured as diffusivities, which we multiplied by our own heat capacities. For 19 oxide and nitride films the median was 0.8 too, but that range was 0.5 to 1.6, and it predicted the changes between one laboratory's films no better than assuming none. In–Zn and In–Ga–Zn oxides read 0.45 to 0.75, and no oxide of Hf or Zr could be checked. Other temperatures are nearly unchecked, and the cold values can be much lower still, as Si₃N₄'s was at 100 K.", "cautions": ["Some of these results are doubtful; see the notes after them."], "at_300_k_w_per_m_k": 0.668, "along_x_y_and_z_at_300_k_w_per_m_k": [0.615, 0.722, 0.668], "by_temperature_w_per_m_k": {"100 K": 0.384, "150 K": 0.499, "200 K": 0.576, "250 K": 0.63, "300 K": 0.668, "400 K": 0.717, "500 K": 0.745, "600 K": 0.763}, "notes_on_the_results": {"cautions": ["In this cell, some interpolated modes away from Γ are imaginary, and are left out."]}}, "dielectric_response": {"method": "Perturbation theory in r²SCAN+rVV10 by our DFT code, on a shifted 2×2×2 mesh, with the ions' part from the harmonic modes at Γ. One soft mode can dominate that part in a cell.", "known_error": "These weren't themselves checked against measurements. In 356 oxide cells both constants were a median 2% above those of a method in VASP, whose static constant erred by about 25% against measured oxides. That one was 1.6 to 1.8 times too high for five of nine films with much La or Zr, and only 0.4 to 0.6 of the four highest measured constants, those of Nb₂O₅, SrTa₂O₆, LaLuO₃ and a bismuth borate.", "electronic_dielectric_constant": 3.59, "static_dielectric_constant": 14.8, "mean_born_charges_e": {"In": 3.28, "O": -1.92, "Si": 3.31, "Sn": 3.97}}, "run_times": ["r²SCAN+rVV10 relaxation, perturbation theory with a field and Allen–Feldman sums in our DFT code (97 atoms): 514 s on 16 vCPUs (AMD EPYC)."]}